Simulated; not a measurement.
{"formula": "RhGa3", "space_group": "P4_2/mnm", "property": "Bader charges", "method": {"name": "r²SCAN, with Bader's analysis of the density", "program": "our DFT code", "known_error": "In our tests on over 100 crystals, our DFT code's and VASP's mean charges of an element differed by 0.01 e in the median, and by about 0.3 e at most, in perchlorates, where our DFT code's match a calculation with all the electrons."}, "notes": ["A Bader charge is not an oxidation state: in a salt it's usually smaller, and in an alloy it also counts how the atoms share the space.", "Our own script averages the atoms' charges, and gives any maximum of the density on a bond between two like atoms of a non-metal or metalloid to those atoms.", "Electrons between the atoms, as in an electride, count as an atom's unless the density has a maximum there."], "structure": {"cell": {"a": 6.482, "c": 6.58}, "sites": [["Rh", "4f", 0.1597, 0.1597, 0], ["Ga", "4c", 0, 0.5, 0], ["Ga", "8j", 0.357, 0.357, 0.2489]], "relaxed_in": "r²SCAN", "starting_structure": "a calculated one from the Materials Project"}, "values": {"mean_charges_e": {"Rh": -0.99, "Ga": 0.33}, "mean_basin_volumes_Å3": {"Rh": 18.4, "Ga": 16.9}}, "ground_state": {"method": "r²SCAN", "program": "our DFT code", "energy_above_hull_meV_per_atom": 16, "magnetic_order": "none"}, "notes_on_the_results": {"notes": ["The remaining notes are on the crystal's structure and ground state.", "Another structure of this formula, in space group Cmcm, lies 16 meV per atom below the crystal."]}, "run_times": {"this_property": ["Our DFT code, r²SCAN single point with Bader charges (16 atoms, 320 k-points): 61 s on 4 vCPUs (AMD EPYC)."]}}